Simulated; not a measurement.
{"formula": "Zr2IrZn16", "space_group": "R3m", "property": "Bader charges", "method": {"name": "r²SCAN, with Bader's analysis of the density", "program": "our DFT code", "known_error": "In our tests on over 100 crystals, our DFT code's and VASP's mean charges of an element differed by 0.01 e in the median, and by about 0.3 e at most, in perchlorates, where our DFT code's match a calculation with all the electrons."}, "notes": ["Sites are numbered by element in the order of the structure's list, and are given only where an element's atoms differ by 0.05 e or more.", "A Bader charge is not an oxidation state: in a salt it's usually smaller, and in an alloy it also counts how the atoms share the space.", "Our own script averages the atoms' charges, and gives any maximum of the density on a bond between two like atoms of a non-metal or metalloid to those atoms.", "Electrons between the atoms, as in an electride, count as an atom's unless the density has a maximum there.", "The values leave out spin–orbit coupling."], "structure": {"cell": {"a": 8.7, "c": 12.775}, "sites": [["Zr", "3a", 0, 0, 0], ["Zr", "3a", 0, 0, 0.338], ["Ir", "3a", 0, 0, 0.5586], ["Zn", "3a", 0, 0, 0.7653], ["Zn", "9b", 0.1638, 0.8362, 0.1446], ["Zn", "9b", 0.1665, 0.8335, 0.496], ["Zn", "9b", 0.1749, 0.8251, 0.8468], ["Zn", "18c", 0.0409, 0.3732, 0.3276]], "relaxed_in": "r²SCAN", "starting_structure": "a calculated one from the Alexandria database"}, "values": {"mean_charges_e": {"Zr": 1.5, "Ir": -1.27, "Zn": -0.11}, "charges_of_unlike_sites_e": {"Zr1": 1.45, "Zr2": 1.54, "Zn1": 0.01, "Zn2": -0.09, "Zn3": -0.04, "Zn4": -0.2, "Zn5": -0.13}, "mean_basin_volumes_Å3": {"Zr": 16.5, "Ir": 20.7, "Zn": 14.1}}, "ground_state": {"method": "r²SCAN", "program": "our DFT code", "energy_above_hull_meV_per_atom": 36, "magnetic_order": "none"}, "run_times": {"this_property": ["Our DFT code, r²SCAN single point with Bader charges (19 atoms, 400 k-points): 46 s on 16 vCPUs (AMD EPYC)."]}}